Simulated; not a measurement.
{"formula": "Cs3Mg2HgF9", "space_group": "P-3m1", "property": "relaxed structure and formation energy", "method": {"name": "r²SCAN", "program": "dft", "known_error": "On oxides and halides in our tests, it missed measured formation enthalpies by 0.07 eV per atom and volumes by 1% on average. Its competing phases and elements may have used any of our builds. Put on one zero, their energies agreed within 0.13 meV per atom in nine of ten, but about one magnetic run in fifty ended in another state."}, "notes": ["A learned potential took the relaxation's first steps, and DFT finished it. No distortion of lower symmetry was looked for, except any that an order of spins or orbitals brings, so the crystal may be unstable against one.", "The values with spin–orbit coupling rest on a further run, with no atom moved. All the others leave it out.", "The hull is built from a list of measured and predicted phases of these elements, in the same method. Most of those were relaxed by a learned potential and then loosely by DFT, which in a few left the potential's cell as it was.", "A label such as Cs1 counts that element's sites, in the structure's order.", "The formation energy is relative to bcc Cs, hcp Mg, solid Hg and F₂ molecules.", "Our list of phases has no other structure of this formula, so none was compared.", "The gap of a halide in r²SCAN is typically 25 to 35% too narrow, by our tests."], "structure": {"cell": {"a": 6.073, "c": 7.481}, "sites": [["Cs", "1a", 0, 0, 0], ["Cs", "2d", "1/3", "2/3", 0.3375], ["Mg", "2d", "1/3", "2/3", 0.8494], ["Hg", "1b", 0, 0, 0.5], ["F", "3e", 0.5, 0, 0], ["F", "6i", 0.1786, 0.8214, 0.686]], "relaxed_in": "r²SCAN", "before_relaxation": {"source": "a calculated one from the Alexandria database", "space_group": "P-3m1", "cell": {"a": 6.163, "c": 7.599}, "sites": [["Cs", "1a", 0, 0, 0], ["Cs", "2d", "1/3", "2/3", 0.3364], ["Mg", "2d", "1/3", "2/3", 0.8495], ["Hg", "1b", 0, 0, 0.5], ["F", "3e", 0.5, 0, 0], ["F", "6i", 0.1786, 0.8214, 0.6856]]}}, "values": {"formation_energy_eV_per_atom": -3.056, "energy_above_hull_meV_per_atom": 16, "cohesive_energy_eV_per_atom": 3.98, "band_gap_eV": 3.98, "gap_is_direct": false, "least_direct_gap_eV": 4.05, "density_g_per_cm3": 5.69, "volume_Å3_per_atom": 15.93, "magnetic_order": "none", "formation_energy_with_spin_orbit_eV_per_atom": -3.052, "band_gap_with_spin_orbit_eV": 3.89, "least_direct_gap_with_spin_orbit_eV": 3.96, "dimensions_of_bonding": 3, "is_polar": false, "nearest_neighbours_Å": {"Mg–F": 2.04, "Hg–F": 2.34, "Cs–F": 3.01}, "neighbours": {"Cs1": "12 F (6 at 3.01 and 6 at 3.04 Å) [CsF₁₂ cuboctahedron]", "Cs2": "12 F (6 at 3.04 and 6 at 3.07 Å) [CsF₁₂ cuboctahedron]", "Mg": "6 F (3 at 2.04 and 3 at 2.08 Å) [MgF₆ octahedron]", "Hg": "6 F at 2.34 Å [HgF₆ octahedron]", "F1": "2 Mg at 2.08 Å (180° apart) and 4 Cs (2 at 3.04 and 2 at 3.07 Å)", "F2": "1 Mg at 2.04 Å, 1 Hg at 2.34 Å and 4 Cs (1 at 3.01, 2 at 3.04 and 1 at 3.07 Å)"}, "shortest_distances_of_other_pairs_Å": {"Cs–Mg": 3.65, "Cs–Hg": 3.71}, "lowest_mixture_of_other_formulas": [{"formula": "Cs3MgHg2F9", "space_group": "P-3m1", "share_of_atoms": 0.5, "formation_energy_eV_per_atom": -2.639, "structure_is_from": "Alexandria"}, {"formula": "Cs7Mg6F19", "space_group": "C2/m", "share_of_atoms": 0.457, "formation_energy_eV_per_atom": -3.472, "structure_is_by_analogy": true}, {"formula": "MgF2", "space_group": "P4_2/mnm", "share_of_atoms": 0.043, "formation_energy_eV_per_atom": -3.835, "structure_is_from": "the Materials Project"}], "energy_above_that_mixture_meV_per_atom": 16}, "notes_on_the_results": {"notes": ["Through its 6 F, Mg shares corners with 3 Mg (Mg–F–Mg 180°) and 3 Hg. Through its 6 F, Hg shares corners with 6 Mg. That count leaves out Cs.", "No moments survive from a start with parallel spins.", "The band gap is indirect, from A to Γ. The least direct gap lies at Γ."]}, "run_times": {"relaxation_and_ground_state": ["The learned potential PET-MAD, first guess at the structure, which DFT may not use (15 atoms): 12 s on 4 vCPUs (Intel Xeon).", "r²SCAN single point, 3 runs (15 atoms): from 9 s (36 k-points) to 17 s (144 k-points) on 4 vCPUs (Intel Xeon), summing to 40 s.", "r²SCAN relaxation (15 atoms, 36 k-points, 5 steps): 13 s on 4 vCPUs (Intel Xeon).", "r²SCAN single point with band energies, 2 runs (15 atoms, 36 k-points): 3 s (bands at 6 k-points) and 15 s (bands at 38 k-points) on 4 vCPUs.", "r²SCAN+SOC single point with band energies (15 atoms, 36 k-points, bands at 9 k-points): 9 s on 16 vCPUs (Intel Xeon).", "Together these used 7.9 vCPU-minutes."]}}